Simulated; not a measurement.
{"material": "amorphous Zr₂Al₂O₇", "defect": "V in place of Zr", "method": "These results are calculated by density functional theory, in the hybrid HSE06 unless a key names another functional. The film is modelled by 6 periodic cells, with no surface, which were chosen from 8 for a low energy and a wide gap. First the learned potential PET-MAD-S 1.6 quenched them from the melt at about 60 K/ps, with springs to keep hot anions from pairing. r²SCAN then aged each by keeping whichever of over 100 local disturbances lowered it, and r²SCAN+rVV10 relaxed it to zero stress. Plain r²SCAN then relaxed its atoms once more. Each site is a random Zr atom of a cell. The film only relaxes about the defect, and isn't melted or annealed with it, so an impurity that was there during growth may be bonded otherwise. Our plane-wave PAW DFT code relaxed each charge at fixed volume and spin, first in r²SCAN (500 eV) from distorted starts and from the neighbouring charges' structures, and then in HSE06 (450 eV) from the best of those, at Γ. Spin–orbit coupling and zero-point motion are left out. Charged cells have Kumagai and Oba's correction, and vertical levels that of Gake et al., both in our own code, with the film's dielectric constants from perturbation theory in r²SCAN, at Γ in one to three of its cells.", "known_error": "In our tests, mostly on vacancies, H and main-group guests in oxides and nitrides, a site's thermodynamic level in HSE06 moved by 0.05 eV in VASP at the same structures (root mean square), by 0.2 in a cell four times as large, and by 0.2 with 60% more starts, which moved a mean of six sites by 0.1. Most hardly moved, and a few by 1 eV or more. Those starts moved HSE06's vertical levels by 0.4 eV, and formation energies in both HSE06 and r²SCAN by 0.2, apart from two sites in Si₃N₄. Where we compared them, HSE06's gaps of such cells lay from about 1.5 eV under measured ones (SiO₂ and AlN) to about 1 over (Nb₂O₅), so whether a level near an edge is in a real film's gap isn't settled.", "check_against_measurements": "In HSE06, eleven vertical levels in amorphous oxides were 0.9 eV from measured absorption, photoemission and detrapping energies (root mean square), which misses our bar of 0.6, though an absorption also has the attraction that these leave out. The error in a change was 1.2 eV, against 2.1 for predicting none. HSE06's thermodynamic levels in two silicate glasses failed against redox potentials in melts: under 80% of pairs were in order, and changes were worse than predicting none. A melt compensates each charge and these cells don't, and the errors follow the defect's charge, by about 1 eV for each unit.", "definitions": "A level is the Fermi level at which two relaxed charges are equal in energy, whatever barrier lies between them. A vertical level keeps the atoms of its first charge, and has no attraction between electron and hole. Each method's edges are its own highest filled and lowest empty levels of the same cell with nothing added. They can be tail states, and they and the film's own traps can lie on the miscoordinated atoms that a fast quench leaves. U is the level at which a charge gains an electron less that at which it loses one. It is given only at sites where every carrier is on or beside the defect, and the spin on the V changes in both steps with no bond between anions made or broken, so its mean needn't be the difference of the mean levels. A carrier counts as spread if under about half of it lies in a sphere of 15 atoms' volume. So small a cell can't hold a shallow, hydrogen-like state. A state with no unpaired electron is spin-restricted. Each method has its own state of each charge, which is the lowest that it found, except that one with a spread carrier has to be 0.7 eV lower to count, and one with a carrier trapped elsewhere 0.5 eV. Charges that weren't tried can be lower, as the film itself can trap further carriers. A bond is any contact within 0.45 Å of the covalent radii's sum that no third atom bridges at over 80°. Formation energies have the Fermi level at the method's own valence edge, and exchange atoms with bcc V and ω-Zr. They leave out what the glass itself gained, where undoing the defect shows a gain. If the V held all the change, its formal valence would be the charge plus 4. An atom's spin or share is that in its Voronoi cell.", "charges_tried": ["+1", "0", "−1", "−2"], "site": "5 of 6", "place_angstrom": [3.9, 10.02, 1.46], "bonds_of_the_Zr_that_was_there_in_r2scan": "O at 2.05, O at 2.11, O at 2.12, O at 2.15, O at 2.17, O at 2.21, O at 2.33 Å", "the_host_cells_atoms_by_number_of_bonds_in_r2scan": {"Al": {"4": 6, "5": 8, "6": 6}, "O": {"2": 1, "3": 45, "4": 22, "5": 2}, "Zr": {"5": 1, "6": 5, "7": 12, "8": 2}}, "structure_before_relaxing_made_from_the_r2scan_host": {"lattice_angstrom": [[10.869, -0.009, 0.049], [-0.009, 10.993, -0.006], [0.049, -0.006, 10.431]], "positions_angstrom": {"Al1": [4.54, 2.2, 2.85], "Al2": [7.23, 6.58, 1.4], "Al3": [8.77, 4.85, 7.53], "Al4": [7.01, 7.08, 8.87], "Al5": [2.07, 6.8, 0.19], "Al6": [7.71, 7.57, 6.02], "Al7": [2.4, 2.73, 5.15], "Al8": [10.61, 6.17, 1.85], "Al9": [3.78, 3.19, 8.09], "Al10": [0.81, 1.35, 6.95], "Al11": [2.2, 9.69, 9.17], "Al12": [6.32, 4.21, 2.94], "Al13": [1.89, 7.08, 7.37], "Al14": [0.9, 4.27, 7.18], "Al15": [6.48, 4.08, 9.86], "Al16": [10.73, 0.27, 9.33], "Al17": [2.63, 1.6, 0.32], "Al18": [9.0, 5.16, 4.29], "Al19": [6.86, 0.26, 3.56], "Al20": [4.09, 6.06, 8.89], "O21": [10.3, 10.08, 3.22], "O22": [1.22, 5.75, 6.29], "O23": [7.69, 0.36, 1.95], "O24": [5.91, 7.18, 5.48], "O25": [10.47, 1.78, 8.33], "O26": [1.42, 1.98, 3.73], "O27": [4.53, 3.98, 2.56], "O28": [4.63, 10.39, 7.67], "O29": [9.18, 8.86, 5.87], "O30": [0.25, 7.78, 7.9], "O31": [10.21, 2.39, 2.43], "O32": [8.55, 1.32, 4.14], "O33": [1.42, 8.1, 5.55], "O34": [4.32, 8.1, 2.23], "O35": [5.29, 10.44, 3.0], "O36": [7.63, 3.9, 8.44], "O37": [5.32, 7.36, 8.68], "O38": [1.88, 6.07, 2.02], "O39": [0.51, 9.73, 10.02], "O40": [10.82, 4.63, 1.04], "O41": [3.54, 6.63, 4.18], "O42": [6.42, 0.64, 5.35], "O43": [9.19, 2.91, 10.43], "O44": [3.74, 6.48, 6.97], "O45": [0.26, 7.19, 0.34], "O46": [8.87, 6.48, 2.0], "O47": [2.47, 8.55, 0.35], "O48": [7.41, 9.53, 4.18], "O49": [6.85, 8.86, 7.02], "O50": [2.08, 10.28, 2.38], "O51": [0.95, 1.31, 10.34], "O52": [6.52, 2.17, 9.91], "O53": [3.2, 10.86, 10.04], "O54": [3.78, 2.18, 9.52], "O55": [10.35, 4.6, 8.26], "O56": [3.42, 3.81, 6.41], "O57": [3.84, 1.22, 1.6], "O58": [3.95, 1.98, 4.45], "O59": [6.32, 2.14, 3.16], "O60": [8.75, 4.31, 5.85], "O61": [2.49, 1.23, 6.31], "O62": [0.74, 2.95, 6.05], "O63": [5.01, 1.94, 7.36], "O64": [8.09, 3.92, 3.42], "O65": [10.67, 5.2, 3.64], "O66": [2.02, 3.2, 0.94], "O67": [2.32, 4.39, 4.16], "O68": [6.96, 5.92, 10.2], "O69": [0.12, 7.64, 2.97], "O70": [9.61, 9.98, 8.11], "O71": [7.2, 0.06, 8.56], "O72": [9.12, 0.4, 10.19], "O73": [4.91, 4.48, 8.81], "O74": [3.83, 6.16, 0.27], "O75": [8.26, 1.65, 6.8], "O76": [1.89, 3.52, 8.45], "O77": [9.44, 9.06, 1.13], "O78": [2.25, 6.23, 8.94], "O79": [1.17, 10.76, 7.96], "O80": [8.04, 6.51, 7.5], "O81": [5.61, 10.26, 0.19], "O82": [6.89, 3.91, 1.23], "O83": [6.0, 4.2, 4.88], "O84": [10.73, 0.31, 5.83], "O85": [6.07, 6.02, 2.65], "O86": [2.76, 8.61, 7.89], "O87": [4.41, 9.47, 5.24], "O88": [7.09, 8.33, 1.95], "O89": [8.47, 6.82, 4.56], "O90": [7.97, 8.31, 9.63], "Zr91": [5.14, 0.71, 9.17], "Zr92": [10.55, 0.92, 3.88], "Zr93": [4.37, 0.57, 5.95], "Zr94": [7.96, 10.5, 6.7], "Zr95": [8.28, 1.89, 8.83], "Zr96": [4.37, 5.26, 5.45], "Zr97": [0.68, 9.19, 1.63], "Zr98": [0.15, 9.37, 6.51], "Zr99": [9.99, 8.29, 9.5], "Zr100": [1.05, 3.66, 2.59], "Zr101": [7.61, 10.09, 0.36], "Zr102": [0.35, 3.29, 9.92], "Zr103": [8.88, 8.44, 3.13], "Zr104": [4.71, 8.46, 6.99], "Zr105": [7.42, 2.65, 5.23], "Zr106": [8.27, 2.4, 1.75], "Zr107": [3.98, 5.94, 2.19], "Zr108": [5.53, 8.5, 3.76], "Zr109": [1.43, 6.46, 4.34], "V110": [3.9, 10.02, 1.46]}}, "gap_in_hse06_ev": 4.98, "gap_in_r2scan_ev": 3.8, "levels": [{"charges": "+1/0", "above_valence_edge_in_hse06_ev": 1.54, "below_conduction_edge_in_hse06_ev": 3.44, "above_valence_edge_in_r2scan_ev": 1.39}, {"charges": "0/−1", "above_valence_edge_in_hse06_ev": 2.85, "below_conduction_edge_in_hse06_ev": 2.12, "above_valence_edge_in_r2scan_ev": 2.4}, {"charges": "−1/−2", "above_valence_edge_in_hse06_ev": 4.32, "below_conduction_edge_in_hse06_ev": 0.65, "above_valence_edge_in_r2scan_ev": 3.55}], "vertical_levels": [{"from_charge": "+1", "to_charge": "0", "above_valence_edge_in_hse06_ev": 3.13, "below_conduction_edge_in_hse06_ev": 1.85}, {"from_charge": "0", "to_charge": "+1", "above_valence_edge_in_hse06_ev": 0.39, "below_conduction_edge_in_hse06_ev": 4.59}, {"from_charge": "0", "to_charge": "−1", "above_valence_edge_in_hse06_ev": 4.43, "below_conduction_edge_in_hse06_ev": 0.55}, {"from_charge": "−1", "to_charge": "0", "above_valence_edge_in_hse06_ev": 1.6, "below_conduction_edge_in_hse06_ev": 3.37}, {"from_charge": "−2", "to_charge": "−1", "above_valence_edge_in_hse06_ev": 3.02, "below_conduction_edge_in_hse06_ev": 1.96}], "u_by_charge_in_hse06_ev": {"0": 1.32, "−1": 1.47}, "states_in_hse06": [{"charge": "+1", "unpaired_electrons": 0, "lowest_of_the_charges_tried_at_fermi_levels": "below 1.54 eV", "formation_energy_in_r2scan_ev": 2.64, "correction_included_in_hse06_ev": 0.0, "bonds_of_the_added_V": "O at 1.72, O at 1.76, O at 1.86, O at 1.98, O at 2.02, O at 2.11 Å", "unpaired_electrons_tried_in_either_method": [0], "starts": {"HSE06": 2, "r²SCAN": 9}, "largest_force_ev_per_angstrom": 0.027, "relaxed_positions_of_atoms_that_moved_over_0.15_angstrom": {"Al1": [4.61, 2.06, 2.88], "O21": [10.47, 10.13, 3.16], "O27": [4.59, 3.8, 2.47], "O34": [4.31, 8.55, 2.03], "O35": [5.21, 10.59, 2.97], "O41": [3.57, 6.71, 4.0], "O47": [2.31, 8.45, 0.26], "O50": [2.38, 10.23, 2.16], "O53": [3.26, 10.77, 10.17], "O67": [2.47, 4.46, 4.03], "O81": [5.57, 10.33, 0.34], "O85": [5.91, 5.99, 2.58], "Zr107": [3.82, 5.59, 2.21], "V110": [4.04, 10.18, 1.58]}}, {"charge": "0", "unpaired_electrons": 1, "carriers": "on or beside the defect", "lowest_of_the_charges_tried_at_fermi_levels": "above 1.54 eV and below 2.85 eV", "formation_energy_in_r2scan_ev": 4.03, "bonds_of_the_added_V": "O at 1.70, O at 1.83, O at 1.88, O at 1.96, O at 2.06 Å", "atoms_with_most_spin": [{"atom": "V110", "spin": 0.98}], "unpaired_electrons_tried_in_either_method": [1], "starts": {"HSE06": 2, "r²SCAN": 10}, "largest_force_ev_per_angstrom": 0.022, "relaxed_positions_of_atoms_that_moved_over_0.15_angstrom": {"Al1": [4.68, 1.86, 2.92], "Al2": [7.09, 6.43, 1.45], "Al19": [7.04, 0.26, 3.58], "Al20": [4.15, 6.04, 9.18], "O21": [10.03, 9.87, 3.37], "O26": [1.45, 2.11, 3.82], "O27": [4.59, 3.6, 2.41], "O33": [1.34, 8.22, 5.35], "O34": [3.99, 8.83, 2.26], "O35": [5.35, 10.77, 2.98], "O38": [1.76, 5.94, 1.97], "O40": [10.71, 4.52, 1.09], "O41": [3.6, 6.7, 3.93], "O44": [3.65, 6.66, 6.73], "O45": [0.12, 7.01, 0.2], "O47": [2.18, 8.53, 0.42], "O48": [7.27, 9.47, 4.13], "O50": [1.21, 10.91, 2.27], "O53": [3.27, 10.78, 10.15], "O56": [3.52, 3.92, 6.41], "O57": [3.71, 1.09, 1.69], "O61": [2.58, 1.35, 6.41], "O67": [2.55, 4.48, 4.03], "O74": [3.81, 6.23, 0.49], "O84": [10.94, 0.31, 5.69], "O85": [5.84, 5.84, 2.6], "O88": [6.91, 8.18, 2.0], "Zr92": [10.75, 0.75, 3.68], "Zr96": [4.43, 5.38, 5.38], "Zr97": [0.52, 9.27, 1.63], "Zr103": [8.76, 8.33, 3.12], "Zr107": [3.78, 5.4, 2.27], "Zr108": [5.39, 8.62, 3.71], "V110": [4.23, 10.3, 1.44]}}, {"charge": "−1", "unpaired_electrons": 2, "carriers": "on or beside the defect", "lowest_of_the_charges_tried_at_fermi_levels": "above 2.85 eV and below 4.32 eV", "formation_energy_in_r2scan_ev": 6.44, "correction_included_in_hse06_ev": 0.21, "bonds_of_the_added_V": "O at 1.93, O at 1.95, O at 2.01, O at 2.06, O at 2.12, O at 2.25 Å", "atoms_with_most_spin": [{"atom": "V110", "spin": 1.84}], "unpaired_electrons_tried_in_either_method": [0, 2], "starts": {"HSE06": 1, "r²SCAN": 18}, "largest_force_ev_per_angstrom": 0.012, "relaxed_positions_of_atoms_that_moved_over_0.15_angstrom": {"Al5": [2.0, 6.66, 0.08], "O24": [6.0, 7.39, 5.34], "O27": [4.49, 4.12, 2.71], "O35": [5.34, 10.59, 3.02], "O44": [3.79, 6.43, 6.82], "O45": [0.19, 7.06, 0.25], "O47": [2.34, 8.38, 0.24], "O48": [7.5, 9.65, 4.11], "O50": [2.27, 10.2, 2.29], "O56": [3.28, 3.76, 6.48], "O78": [2.25, 6.14, 8.81], "Zr96": [4.17, 5.06, 5.3], "Zr97": [0.86, 9.16, 1.6], "Zr107": [4.03, 6.18, 2.11], "Zr108": [5.6, 8.66, 3.7], "V110": [4.06, 10.32, 1.58]}}, {"charge": "−2", "unpaired_electrons": 3, "carriers": "on or beside the defect", "lowest_of_the_charges_tried_at_fermi_levels": "above 4.32 eV", "formation_energy_in_r2scan_ev": 9.99, "correction_included_in_hse06_ev": 0.56, "bonds_of_the_added_V": "O at 2.03, O at 2.04, O at 2.08, O at 2.17, O at 2.24 Å", "atoms_with_most_spin": [{"atom": "V110", "spin": 2.66}], "other_minima": [{"uncorrected_energy_over_this_in_hse06_ev": 0.19, "unpaired_electrons": 3}, {"uncorrected_energy_over_this_in_hse06_ev": 0.39, "unpaired_electrons": 1, "carriers": "some trapped elsewhere in the film"}], "unpaired_electrons_tried_in_either_method": [1, 3], "starts": {"HSE06": 3, "r²SCAN": 14}, "largest_force_ev_per_angstrom": 0.038, "relaxed_positions_of_atoms_that_moved_over_0.15_angstrom": {"Al11": [2.21, 9.88, 8.93], "Al16": [10.7, 0.2, 9.2], "Al17": [2.58, 1.4, 0.39], "O21": [10.25, 9.83, 3.52], "O26": [1.44, 2.11, 3.83], "O34": [4.53, 8.09, 2.18], "O35": [5.41, 10.57, 3.09], "O38": [1.87, 5.82, 2.04], "O39": [0.62, 9.64, 9.91], "O43": [9.18, 2.75, 10.45], "O45": [0.15, 6.98, 0.2], "O47": [2.24, 8.31, 0.98], "O50": [1.27, 10.99, 2.23], "O51": [0.94, 1.22, 10.17], "O53": [3.21, 10.69, 10.09], "O54": [3.68, 2.04, 9.52], "O66": [1.93, 3.03, 0.95], "O67": [2.39, 4.43, 4.29], "O70": [9.63, 10.06, 7.94], "O72": [9.12, 0.23, 10.07], "O84": [10.83, 0.34, 5.66], "Zr92": [10.78, 0.81, 3.62], "Zr98": [0.06, 9.4, 6.32], "Zr107": [4.05, 6.12, 2.17], "Zr108": [5.53, 8.69, 3.75], "V110": [4.2, 10.19, 1.49]}}]}